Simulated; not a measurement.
{"formula": "Na2HPO3", "space_group": "P2_1/c", "property": "Seebeck coefficient against doping and temperature", "of": {"carriers": "electrons"}, "method": {"name": "Boltzmann equation at a constant relaxation time, on HSE06's bands with spin–orbit coupling, as our own script fitted them to its levels and r²SCAN's", "program": "The DFT code and BoltzTraP2 26.3.1", "known_error": "In our only tests with gaps over 1 eV in r²SCAN, on three oxides and TiCoSb, whose gaps reach 2.2 eV, it fell short of all 14 measured coefficients, typically by a third. Our checks add no k-points between the lines that a note describes, so a value can occasionally be off by several times what they show, above all where many bands cross near an edge, as in a supercell."}, "notes": ["Each mass is that of one parabolic band with as many electrons and the same conductivity or Seebeck coefficient.", "The values without an axis are for grains of all orientations side by side. In so low a symmetry the axes are the conductivity's principal ones, which are found anew at each doping and temperature.", "While one sign of carrier conducts, the coefficient depends on how the relaxation time changes with energy, and not on its length. The second set of values has scattering in proportion to the density of states, which in doped crystals missed measurements by more, nearly always falling short, and sometimes had the wrong sign.", "The highest power factor is sought among the dopings of 10¹⁷ to 10²¹ per cm³ that give the coefficient the carriers' own sign, and leave the Fermi level within 0.5 eV of the gap.", "Doping only moves the Fermi level in the static crystal's bands, which is crude at 10²¹ per cm³. Phonon drag and polarons are left out, and whether the crystal can be so doped or so heated isn't calculated.", "The remaining notes are on the crystal's structure and ground state.", "The gap in r²SCAN is typically 20 to 30% too narrow, by our tests."], "structure": {"cell": {"a": 4.987, "b": 6.92, "c": 10.723, "beta": 115.47}, "sites": [["Na", "4e", 0.0258, 0.0615, 0.2552], ["Na", "4e", 0.381, 0.1957, 0.6056], ["H", "4e", 0.4246, 0.5692, 0.5864], ["P", "4e", 0.2573, 0.7383, 0.5729], ["O", "4e", 0.0117, 0.1851, 0.9017], ["O", "4e", 0.1694, 0.6902, 0.9252], ["O", "4e", 0.4631, 0.6232, 0.1846]], "relaxed_in": "r²SCAN", "starting_structure": "a calculated one from the Materials Project"}, "values": {"net_doping_per_cm3": [1e+18, 1e+19, 1e+20, 1e+21], "seebeck_coefficient_microvolt_per_K": {"300 K": [-594, -396, -203, -55], "600 K": [-670, -472, -276, -95], "900 K": [-711, -512, -315, -124]}, "seebeck_coefficient_with_scattering_by_density_of_states_microvolt_per_K": {"300 K": [-562, -364, -174, -32], "600 K": [-634, -436, -240, -60], "900 K": [-673, -475, -277, -87]}, "seebeck_coefficient_by_axis_microvolt_per_K": {"best conducting": {"300 K": [-588, -390, -197, -49], "600 K": [-660, -462, -266, -82], "900 K": [-698, -500, -302, -111]}, "second": {"300 K": [-596, -398, -205, -56], "600 K": [-674, -476, -279, -99], "900 K": [-715, -517, -319, -126]}, "third": {"300 K": [-625, -427, -231, -70], "600 K": [-704, -506, -308, -124], "900 K": [-746, -548, -350, -156]}}, "conductivity_over_relaxation_time_1e18_per_ohm_m_s": {"300 K": [0.017, 0.17, 1.7, 16], "600 K": [0.016, 0.16, 1.6, 14], "900 K": [0.015, 0.15, 1.4, 13]}, "conductivity_over_relaxation_time_by_axis_1e18_per_ohm_m_s": {"best conducting": {"300 K": [0.031, 0.31, 3.0, 25], "600 K": [0.028, 0.28, 2.7, 23], "900 K": [0.024, 0.24, 2.3, 19]}, "second": {"300 K": [0.014, 0.14, 1.4, 13], "600 K": [0.014, 0.14, 1.4, 13], "900 K": [0.013, 0.13, 1.3, 11]}, "third": {"300 K": [0.0054, 0.055, 0.59, 7.9], "600 K": [0.0067, 0.067, 0.69, 7.8], "900 K": [0.0072, 0.072, 0.73, 7.6]}}, "fermi_level_above_the_conduction_band_bottom_eV": {"300 K": [-0.12, -0.06, 0.01, 0.16], "600 K": [-0.28, -0.17, -0.04, 0.15], "900 K": [-0.47, -0.29, -0.11, 0.12]}, "conductivity_mass_in_electron_masses": {"300 K": [1.7, 1.7, 1.7, 1.8], "600 K": [1.8, 1.8, 1.8, 2.0], "900 K": [1.9, 1.9, 2.0, 2.2]}, "seebeck_mass_in_electron_masses": {"300 K": [2.2, 2.2, 2.1, 1.8], "600 K": [2.0, 2.0, 1.9, 1.7], "900 K": [1.8, 1.8, 1.8, 1.6]}, "highest_power_factor_over_relaxation_time_1e10_W_per_m_K2_s": {"300 K": 7.5, "600 K": 16, "900 K": 22}, "doping_at_that_power_factor_per_cm3": {"300 K": 2e+20, "600 K": 4e+20, "900 K": 5e+20}, "seebeck_coefficient_at_that_power_factor_microvolt_per_K": {"300 K": -147, "600 K": -163, "900 K": -176}, "gap_of_these_bands_eV": 7.6}, "ground_state": {"method": "r²SCAN", "program": "dft", "energy_above_hull_meV_per_atom": 0, "magnetic_order": "none"}, "notes_on_the_results": {"notes": ["The bands are r²SCAN's, corrected by a fit to HSE06's own levels at 38 k-points. Near the edges the fit misses a point that is left out of it by about 2 meV, on average.", "The bands have a gap of 7.60 eV.", "Within 0.3 eV of their bottom, the conduction bands have minima at Γ (one valley).", "The sums count the calculated bands' states within 1.2 eV of the band edges, with BoltzTraP2's limit on the Fermi function's argument (fd._FD_XMAX) set to 60. For the second set, our script finds the mean squared velocity at each energy in bins of 0.005 meV, on up to eight randomly shifted k-meshes.", "BoltzTraP2 interpolated the bands from 452 k-points that symmetry leaves distinct, and misses further points near the edges by about 2 meV. The crystal's lattice planes lie up to 9.7 Å apart, so each k-point near a band edge was put on a line of 12 across the zone, at right angles to those planes. As a check, the sums were repeated with lines of half as many, and with a Fourier series that is smoother from one line to the next, each time with other random shifts. That changes the given tables of Seebeck coefficients and conductivities by 5% or less, with a coefficient's size taken as at least 86 μV/K and at most 500."]}, "run_times": {"this_property": ["r²SCAN+SOC single point with band energies, 6 runs (28 atoms, 30 k-points): from 14 s (bands at 4 k-points) to 46 s (bands at 64 k-points) on 16 vCPUs (AMD EPYC), summing to 3.0 min.", "Gaussian-process model of a hybrid's correction to the bands, 3 runs: 2 s each on 4 vCPUs (AMD EPYC), summing to 6 s.", "HSE06+SOC single point with band energies, 4 runs (28 atoms, 18 k-points, light settings): from 61 s (bands at 6 k-points) to 77 s (bands at 9 k-points) on 32 vCPUs (AMD EPYC), summing to 4.7 min.", "r²SCAN+SOC single point with band energies, 4 runs (28 atoms, 30 k-points, bands at 76 k-points): 91 s to 2.5 min each on 16 vCPUs (Intel Xeon), summing to 7.7 min.", "BoltzTraP2, band interpolation and Boltzmann transport, 3 runs (28 atoms, 18 bands): from 27 s to 29 s (both of those: 452 irreducible k-points) on 4 vCPUs (AMD EPYC), summing to 83 s.", "BoltzTraP2, band interpolation and search for valleys (28 atoms, 18 bands, 154 irreducible k-points): 4 s on 4 vCPUs (AMD EPYC).", "Together these used 5.4 vCPU-hours."]}}